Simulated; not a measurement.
{"formula": "Sc4RuGa3", "space_group": "P4/mmm", "property": "electric field gradients and quadrupole couplings", "method": {"name": "r²SCAN", "program": "dft", "known_error": "In our tests on 74 crystals, 83 quadrupole couplings of various elements lay typically 10% from the measured ones, and within 25% four times in five, though small ones can be far off."}, "notes": ["The gradients are for atoms at rest. Vzz is the tensor's principal value of largest size. A coupling is the size of eQVzz/h, for the isotope's tabulated quadrupole moment Q (Stone, IAEA, INDC(NDS)-0833, 2021). A site's number counts its element's sites in the structure's order."], "caution": "Some of these results are doubtful; see the notes after them.", "structure": {"cell": {"a": 3.29, "c": 13.37}, "sites": [["Sc", "2g", 0, 0, 0.1125], ["Sc", "2g", 0, 0, 0.3693], ["Ru", "1c", 0.5, 0.5, 0], ["Ga", "1d", 0.5, 0.5, 0.5], ["Ga", "2h", 0.5, 0.5, 0.2385]], "relaxed_in": "r²SCAN", "starting_structure": "a calculated one from the Alexandria database"}, "values": {"sites": {"Sc1": {"Vzz_1e21_V_per_m2": 0.8, "asymmetry": 0.0, "isotope": "45Sc", "quadrupole_coupling_size_MHz": 4.25, "highest_NQR_line_MHz": 0.911}, "Sc2": {"Vzz_1e21_V_per_m2": 0.0}, "Ru": {"Vzz_1e21_V_per_m2": 3.88, "asymmetry": 0.0, "isotope": "101Ru", "quadrupole_coupling_size_MHz": 43.2, "highest_NQR_line_MHz": 12.9}, "Ga1": {"Vzz_1e21_V_per_m2": -2.73, "asymmetry": 0.0, "Vzz_axis": "along c", "isotope": "69Ga", "quadrupole_coupling_size_MHz": 11.3, "highest_NQR_line_MHz": 5.65}, "Ga2": {"Vzz_1e21_V_per_m2": -1.67, "asymmetry": 0.0, "Vzz_axis": "along c (towards a neighbouring Ru)", "isotope": "69Ga", "quadrupole_coupling_size_MHz": 6.88, "highest_NQR_line_MHz": 3.44}}}, "ground_state": {"method": "r²SCAN", "program": "dft", "energy_above_hull_meV_per_atom": 11, "magnetic_order": "none"}, "notes_on_the_results": {"notes": ["By Löwdin's projections, Ga1's p orbital along the axis of Vzz holds 0.89 electrons, and the two across it 0.82 each on average; Ga2's p orbital along the axis of Vzz holds 0.91 electrons, and the two across it 0.83 each on average. These counts move charge from anions to cations, so they compare only between sites with like neighbours, and to about 0.03 electron. In our tests an imbalance of under 0.2 electron followed the gradient poorly.", "At Sc2, Vzz is under 0.005 in size, and is counted as zero.", "At Sc1 and Ru, a coarser mesh of k-points may change the gradient by up to a quarter, or by 0.04 × 10²¹ V/m² where it is small."]}, "run_times": {"this_property": ["r²SCAN single point with electric field gradients (8 atoms, 2,704 k-points): 15 s on 16 vCPUs (AMD EPYC).", "r²SCAN single point with electric field gradients (8 atoms, 1,350 k-points): 22 s on 4 vCPUs (AMD EPYC).", "r²SCAN single point (8 atoms, 676 k-points): 26 s on 4 vCPUs (AMD EPYC).", "Together these used 7.2 vCPU-minutes."]}}